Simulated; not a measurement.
{"series": "Al adatoms on faces of Au", "what_changes": "the face", "about": "These values are gathered from the members' own records, and the series may have further members that aren't given here. A pair of members is compared in the methods that have both. The methods disagree on it if two put it in opposite orders, each by more than any stated margin, and it's otherwise too close to tell if one is within that margin. Signs are counted likewise. A percentage is null where the mean size is within the margin. Agreement between methods doesn't show that they're right.", "quantities": [{"quantity": "barrier for hopping, in the easiest direction, in eV", "methods_and_checks": ["Plane-wave PAW in the DFT code. Sites and paths were searched on a learned potential that was corrected to each member's first method, and were converged in every semilocal one, while any hybrid's values are single points. A barrier for hopping is the highest saddle on the lowest route that was found from the adatom's lowest site to a copy of it, less that site's energy. On flat faces, mostly of metals, r²SCAN+rVV10's barriers have a median error of 26% against 87 measurements, which misses our mark of 20%."], "members": [{"member": "Au(100)", "note": "Its own record lists a doubt.", "r²SCAN+rVV10": 0.873, "PBEsol": 0.91, "RPBE": 0.835}, {"member": "Au(111)", "r²SCAN+rVV10": 0.086, "PBEsol": 0.092, "RPBE": 0.053}], "agreement": {"margin": 0.02, "all methods": {"on_each_member's_sign": {"agree": 2, "disagree": 0}, "on_each_pair's_order": {"agree": 1, "disagree": 0}}, "PBEsol against r²SCAN+rVV10": {"on_each_member's_sign": {"agree": 2, "disagree": 0}, "on_each_pair's_order": {"agree": 1, "disagree": 0}, "mean_difference": 0.0215, "mean_absolute_difference_as_percent_of_the_mean_size": 4.5, "mean_absolute_difference_in_changes_between_members_as_percent_of_their_mean_size": 3.9}, "RPBE against r²SCAN+rVV10": {"on_each_member's_sign": {"agree": 2, "disagree": 0}, "on_each_pair's_order": {"agree": 1, "disagree": 0}, "mean_difference": -0.0355, "mean_absolute_difference_as_percent_of_the_mean_size": 7.4, "mean_absolute_difference_in_changes_between_members_as_percent_of_their_mean_size": 0.6}}}, {"quantity": "barrier for exchange with a surface atom, in eV", "methods_and_checks": ["Plane-wave PAW in the DFT code. Sites and paths were searched on a learned potential that was corrected to each member's first method, and were converged in every semilocal one, while any hybrid's values are single points. In an exchange the adatom takes a surface atom's place, and that atom becomes the adatom. On flat faces, mostly of metals, r²SCAN+rVV10's barriers have a median error of 26% against 87 measurements, which misses our mark of 20%."], "members": [{"member": "Au(100)", "note": "Its own record lists a doubt.", "r²SCAN+rVV10": 0.113, "PBEsol": 0.152, "RPBE": 0.007}, {"member": "Au(111)", "r²SCAN+rVV10": 0.198, "PBEsol": 0.322, "RPBE": 0.05}], "agreement": {"margin": 0.02, "all methods": {"on_each_member's_sign": {"agree": 1, "disagree": 0, "too_close_to_tell": 1}, "on_each_pair's_order": {"agree": 1, "disagree": 0}}, "PBEsol against r²SCAN+rVV10": {"on_each_member's_sign": {"agree": 2, "disagree": 0}, "on_each_pair's_order": {"agree": 1, "disagree": 0}, "mean_difference": 0.0815, "mean_absolute_difference_as_percent_of_the_mean_size": 52.4, "mean_absolute_difference_in_changes_between_members_as_percent_of_their_mean_size": 100.0}, "RPBE against r²SCAN+rVV10": {"on_each_member's_sign": {"agree": 1, "disagree": 0, "too_close_to_tell": 1}, "on_each_pair's_order": {"agree": 1, "disagree": 0}, "mean_difference": -0.127, "mean_absolute_difference_as_percent_of_the_mean_size": 81.7, "mean_absolute_difference_in_changes_between_members_as_percent_of_their_mean_size": 49.4}}}, {"quantity": "adsorption energy, in eV", "methods_and_checks": ["Plane-wave PAW in the DFT code. Sites and paths were searched on a learned potential that was corrected to each member's first method, and were converged in every semilocal one, while any hybrid's values are single points. An adsorption energy is from the clean slab and the free atom, and is negative where the atom binds. Against 26 measured adsorption energies of metal atoms, nearly all on metals, r²SCAN+rVV10's median error is 26% (0.53 eV; always guessing the measured median gives 15%), and it binds too strongly in 21. That misses our mark of 10%."], "members": [{"member": "Au(100)", "note": "Its own record lists a doubt.", "r²SCAN+rVV10": -4.454, "PBEsol": -4.581, "RPBE": -3.757}, {"member": "Au(111)", "r²SCAN+rVV10": -3.529, "PBEsol": -3.686, "RPBE": -2.884}], "agreement": {"margin": 0.02, "all methods": {"on_each_member's_sign": {"agree": 2, "disagree": 0}, "on_each_pair's_order": {"agree": 1, "disagree": 0}}, "PBEsol against r²SCAN+rVV10": {"on_each_member's_sign": {"agree": 2, "disagree": 0}, "on_each_pair's_order": {"agree": 1, "disagree": 0}, "mean_difference": -0.142, "mean_absolute_difference_as_percent_of_the_mean_size": 3.6, "mean_absolute_difference_in_changes_between_members_as_percent_of_their_mean_size": 3.2}, "RPBE against r²SCAN+rVV10": {"on_each_member's_sign": {"agree": 2, "disagree": 0}, "on_each_pair's_order": {"agree": 1, "disagree": 0}, "mean_difference": 0.671, "mean_absolute_difference_as_percent_of_the_mean_size": 16.8, "mean_absolute_difference_in_changes_between_members_as_percent_of_their_mean_size": 5.6}}}]}